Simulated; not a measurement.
{"formula": "CuAu2Zn8", "space_group": "C2/m", "property": "relaxed structure and formation energy", "method": {"name": "r²SCAN", "program": "dft", "known_error": "On alloys and other crystals with few anions or none in our tests, it missed measured formation enthalpies by 0.05 eV per atom and volumes by 1.5% on average. Its competing phases and elements may have used any of our builds. Put on one zero, their energies agreed within 0.13 meV per atom in nine of ten, but about one magnetic run in fifty ended in another state."}, "notes": ["The values with spin–orbit coupling rest on a further run, with no atom moved. All the others leave it out.", "The hull is built from a list of measured and predicted phases of these elements, in the same method. Most of those were relaxed by a learned potential and then loosely by DFT, which in a few left the potential's cell as it was.", "In our tests the cohesive energies of 22 transition metals missed by 0.4 eV per atom on average, and a compound carries its elements' errors in proportion.", "The states at the Fermi level are averaged over about 0.1 eV.", "A label such as Zn1 counts that element's sites, in the structure's order.", "The formation energy is relative to fcc Cu, fcc Au and hcp Zn.", "Our list of phases has no other structure of this formula, so none was compared."], "caution": "Some of these results are doubtful; see the notes after them.", "values": {"formation_energy_eV_per_atom": -0.112, "energy_above_hull_meV_per_atom": 51, "cohesive_energy_eV_per_atom": 2.16, "band_gap_eV": 0.0, "states_at_fermi_level_per_eV_per_atom": 0.25, "unenhanced_sommerfeld_coefficient_mJ_per_K2_per_mol_of_atoms": 0.59, "density_g_per_cm3": 9.79, "volume_Å3_per_atom": 15.11, "magnetic_order": "none", "formation_energy_with_spin_orbit_eV_per_atom": -0.12, "band_gap_with_spin_orbit_eV": 0.0, "states_at_fermi_level_with_spin_orbit_per_eV_per_atom": 0.25, "dimensions_of_bonding": 3, "is_polar": false, "nearest_neighbours_Å": {"Cu–Zn": 2.5, "Zn–Zn": 2.52, "Au–Zn": 2.67}, "neighbours": {"Cu": "10 Zn at 2.50 to 2.77 Å", "Au": "11 Zn at 2.67 to 2.90 Å", "Zn1": "2 Cu at 2.50 and 2.77 Å, 6 Zn at 2.52 to 2.91 Å and 2 Au at 2.72 Å", "Zn2": "8 Zn at 2.60 to 2.86 Å, 1 Cu at 2.61 Å and 3 Au (2 at 2.70 and 1 at 2.90 Å) [anticuboctahedron]", "Zn3": "8 Zn at 2.66 to 2.91 Å and 4 Au (1 at 2.67, 1 at 2.68 and 2 at 2.70 Å) [anticuboctahedron]", "Zn4": "2 Cu at 2.53 Å, 6 Zn at 2.60 to 2.89 Å and 2 Au at 2.78 and 2.79 Å"}, "shortest_distances_of_other_pairs_Å": {"Au–Au": 3.8, "Cu–Au": 3.97}, "lowest_mixture_of_other_formulas": [{"formula": "AuZn3", "space_group": "Pm-3n", "share_of_atoms": 0.727, "formation_energy_eV_per_atom": -0.18, "structure_is_from": "the Materials Project"}, {"formula": "Cu17Zn35", "space_group": "P1", "share_of_atoms": 0.242, "formation_energy_eV_per_atom": -0.115, "structure_is_from": "the Materials Project"}, {"formula": "Cu5Zn8", "space_group": "I-43m", "share_of_atoms": 0.03, "formation_energy_eV_per_atom": -0.126, "structure_is_from": "the Materials Project"}], "energy_above_that_mixture_meV_per_atom": 51}, "structure": {"cell": {"a": 17.079, "b": 4.348, "c": 4.633, "beta": 104.86}, "sites": [["Cu", "2a", 0, 0, 0], ["Au", "4i", 0.3327, 0, 0.241], ["Zn", "4i", 0.0757, 0, 0.5385], ["Zn", "4i", 0.1572, 0, 0.095], ["Zn", "4i", 0.2513, 0, 0.6658], ["Zn", "4i", 0.4265, 0, 0.8313]], "relaxed_in": "r²SCAN", "before_relaxation": {"source": "a calculated one from the Alexandria database", "space_group": "C2/m", "cell": {"a": 15.846, "b": 4.504, "c": 4.801, "beta": 99.26}, "sites": [["Cu", "2a", 0, 0, 0], ["Au", "4i", 0.3468, 0, 0.2065], ["Zn", "4i", 0.0804, 0, 0.5512], ["Zn", "4i", 0.1644, 0, 0.1099], ["Zn", "4i", 0.2567, 0, 0.6603], ["Zn", "4i", 0.4479, 0, 0.7534]]}}, "notes_on_the_results": {"notes": ["DFT reaches this structure both by itself and after a learned potential has taken the relaxation's first steps. No distortion of lower symmetry was looked for, except any that an order of spins or orbitals brings, so the crystal may be unstable against one.", "The crystal's relaxation moved far from the starting structure.", "No lower state came from starting with parallel spins."]}, "run_times": {"relaxation_and_ground_state": ["The learned potential PET-MAD, first guess at the structure, which DFT may not use (11 atoms): 13 s on 4 vCPUs (AMD EPYC).", "r²SCAN single point, 3 runs (11 atoms): from 14 s (60 k-points, spin-polarised) to 19 s (240 k-points, light settings) on 4 vCPUs (AMD EPYC), summing to 50 s.", "r²SCAN single point, 3 runs (11 atoms): from 9 s (240 k-points, spin-polarised, light settings) to 14 s (576 k-points) on 16 vCPUs (AMD EPYC), summing to 32 s.", "r²SCAN relaxation, 3 runs (11 atoms): from 10 s (243 k-points, 5 steps) to 16 s (100 k-points, 9 steps) on 16 vCPUs (AMD EPYC), summing to 36 s.", "r²SCAN single point with band energies (11 atoms, 280 k-points, bands at 368 k-points): 19 s on 16 vCPUs (AMD EPYC).", "r²SCAN single point with density of states (11 atoms, 144 k-points, 1,152-point k-mesh for the density of states): 19 s on 16 vCPUs (AMD EPYC).", "r²SCAN+SOC single point with density of states (11 atoms, 144 k-points, 1,152-point k-mesh for the density of states): 65 s on 16 vCPUs (AMD EPYC).", "Together these used 50 vCPU-minutes."]}}